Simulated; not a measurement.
{"formula": "VMnFe4Si2", "space_group": "R-3m", "property": "magnetocrystalline anisotropy and orbital moments", "method": {"name": "r²SCAN with spin–orbit coupling, in the projected form, by second variation, summed by tetrahedra", "program": "dft", "known_error": "On 20 ferromagnetic metals in our tests, given their measured structures and orders, it had the measured easy direction for 16 and the anisotropy constant within a factor of two for 10, but another order can reverse its sign. r²SCAN has no unique form for spins that can tilt. On 60 random magnets with small cells, in the DFT code but with smearing, older PAW data and coarser k-meshes, the spin–orbit part in its multicollinear form, which we trust less, differed from the projected form's by a median of 21%, and had the other sign for 6. In the projected form, second variation came within 10% of self-consistent runs for 56 of the 58 of those that had both."}, "notes": ["The anisotropy field is 2K/M, the magnetic hardness is √(K/μ₀M²), and the bound on the energy product is for a coercivity as large as that field.", "The anisotropy is for 0 K, and includes the dipolar energy. We haven't tested the orbital moments against measurements.", "An element's sites are numbered as they come in the structure.", "The remaining notes are on the crystal's structure and ground state.", "r²SCAN puts the magnetic metals Cr, Fe and Co too low in energy beside many of their compounds, so one that has been made can seem unstable, most of all where that element is among its competing phases.", "r²SCAN can give a metal moments that are too large, or that the real one lacks, and can choose the wrong order."], "values": {"anisotropy_constant_MJ_per_m3": 0.11, "anisotropy_energy_meV_per_magnetic_atom": 0.02, "easy_axis": "c", "direction_is_clear_of_the_k_point_error": true, "anisotropy_field_T": 0.51, "magnetic_hardness_parameter": 0.69, "bound_on_the_energy_product_kJ_per_m3": 58, "spin_magnetisation_T": 0.54, "orbital_moments_μB": {"spins along c": {"V": 0.004, "Mn": 0.014, "Fe2": 0.008}, "spins along a": {"V": -0.002, "Mn": 0.016, "Fe2": 0.012}}}, "structure": {"cell": {"a": 3.938, "c": 19.319}, "sites": [["V", "3a", 0, 0, 0], ["Mn", "3b", 0, 0, 0.5], ["Fe", "6c", 0, 0, 0.1216], ["Fe", "6c", 0, 0, 0.3731], ["Si", "6c", 0, 0, 0.2476]], "relaxed_in": "r²SCAN", "starting_structure": "a calculated one from the Materials Project"}, "ground_state": {"method": "r²SCAN", "program": "dft", "energy_above_hull_meV_per_atom": 41, "magnetic_order": "ferrimagnetic"}, "notes_on_the_results": {"notes": ["Spin–orbit coupling is added to the collinear state by second variation. In r²SCAN the spin moments within atomic spheres are Mn 3.00, Fe1 0.86, Fe2 −0.30 μB. The magnetic atoms are taken to be those of Mn and Fe1.", "The easy axis is c. Spins at right angles to it, along a, cost 0.0196 meV per magnetic atom more, so K = 0.109 MJ/m³, to within about 0.005 from the k-points and how they are summed.", "In meV per magnetic atom, the energy along a less that along c is made of +0.061 from spin–orbit coupling in second variation with smearing, −0.002 from removing the smearing and −0.040 from the dipolar fields between the atoms (without a sample's shape). Half the change in each element's spin–orbit energy is V +0.003, Mn +0.019, Fe +0.039, Si +0.000. That splits what two elements cause together equally between them, and would add up to the first part if second order were exact.", "Orbital moments are means over a site's atoms, projected on orthogonalised (Löwdin) atomic orbitals, in second variation, and positive where parallel to the atom's spin.", "The dipolar part is summed over the spin density of the run without spin–orbit coupling. It leaves out each atom's field on itself, taking an atom to be all the points that lie nearest to it.", "In its projected form, r²SCAN sees the spin density only along the direction that is being tested, so a tilt of the spins away from that direction has no exchange field.", "The finest k-mesh has 4,000 points. The directions' energies are summed on it by tetrahedra, which have no smearing but converge more slowly with the k-mesh. The density, the spin and orbital moments and the elements' shares have a Gaussian smearing of 0.1 eV. The PAW data and the cutoff, of 561 eV, are the defaults of the DFT code."]}, "run_times": {"this_property": ["r²SCAN single point (8 atoms, 500 k-points, spin-polarised): 33 s on 4 vCPUs (Intel Xeon).", "NumPy and SciPy, dipolar sum over the spin density: 5 s on 4 vCPUs (Intel Xeon).", "r²SCAN single point with force-theorem magnetic anisotropy, continued from the converged state (8 atoms, 500 k-points, 4,000-point k-mesh for the non-self-consistent bands, spin-polarised): 4.4 min on 4 vCPUs (Intel Xeon).", "Together these used 20 vCPU-minutes."]}}